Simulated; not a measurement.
{"formula": "Hf0.5Sc0.5B2", "space_group": "P6/mmm", "property": "random alloy", "of": {"alloy": "Hf1-xScxB2", "x": 0.5}, "method": {"name": "r²SCAN on a special quasirandom cell of 60 atoms, at 0 K and without the entropy of mixing", "program": "The DFT code, and icet 4.0 for the arrangement", "known_error": "We have no test on such alloys, and in our tests on eight alloys of two metals, the mixing energy missed the measured or fitted one by 17 meV per atom on average, and by 48 in Cu–Au."}, "notes": ["Neither end member was found to have moments, and the cell was calculated without spin.", "The distances are means over each shared site's 12 nearest atoms."], "structure": {"cell": {"a": 3.138, "c": 3.497}, "sites": [[{"Hf": 0.5, "Sc": 0.5}, "1a", 0, 0, 0], ["B", "2d", "1/3", "2/3", 0.5]], "relaxed_in": "r²SCAN", "starting_structure": "one between the relaxed HfB2 and ScB2, both begun in the structure of HfB2, which is a measured one from the Crystallography Open Database"}, "values": {"mixing_energy_meV_per_atom": -14.1, "interaction_parameter_eV_per_shared_site": -0.169, "formation_energy_eV_per_atom": -1.0, "density_g_per_cm3": 7.42, "volume_Å3_per_atom": 9.94, "volume_above_vegards_law_percent": -0.2, "mean_nearest_neighbour_distances_Å": {"Hf–B": 2.52, "Sc–B": 2.52}}, "ground_state": {"method": "r²SCAN", "program": "dft", "energy_above_hull_meV_per_atom": 2}, "notes_on_the_results": {"notes": ["Among measured and predicted phases the hull is of Sc2HfB6 (P6/mmm) and ScHf2B6 (P6/mmm), and lies 16 meV per atom below the end members in this structure, from which the mixing energy is taken.", "The mixing energy takes the end members on the cell's own k-points, and would be −14.0 meV per atom with them on their usual meshes. In our tests on small cells of metals, the k-points left errors of up to 4 meV per atom in the mixing energy.", "The structure is the supercell's average, in HfB2's symmetry, and the atoms lie up to 0.01 Å from its sites. A learned potential took the relaxation's first steps, and DFT finished it.", "The formation energy is relative to hcp Hf, hcp Sc (ferromagnetic in r²SCAN, unlike the real metal; the moments lower it by about 40 meV per atom) and α-rhombohedral B.", "Another structure of this formula, one from OQMD in space group Immm, lies 3 meV per atom below the crystal, which counts as a tie, and has nearly the same volume."]}, "run_times": {"this_property": ["r²SCAN single point, 10 runs (3 atoms): from 4 s (448 k-points, spin-polarised) to 43 s (3,600 k-points) on 4 vCPUs, summing to 2.0 min.", "r²SCAN single point (60 atoms, 180 k-points): 3.9 min on 16 vCPUs (AMD EPYC).", "r²SCAN relaxation, 4 runs (3 atoms): from 5 s (1,584 k-points, 5 steps) to 17 s (8,379 k-points, 4 steps) on 4 vCPUs, summing to 50 s.", "r²SCAN relaxation (60 atoms, 4×4×4 k-mesh, 4 steps): 1.9 min on 16 vCPUs (AMD EPYC).", "r²SCAN single point with band energies, 2 runs (3 atoms, 1,617 k-points, bands at 500 k-points): 7 to 9 s each on 4 vCPUs (AMD EPYC).", "r²SCAN single point with density of states (3 atoms, 5,508 k-points): 9 s on 4 vCPUs (AMD EPYC).", "r²SCAN+SOC single point with density of states (3 atoms, 5,508 k-points): 8 s on 16 vCPUs (AMD EPYC).", "The learned potential PET-MAD, first guess at the structure, which DFT may not use (3 atoms): 9 s on 4 vCPUs (Intel Xeon).", "The learned potential PET-MAD, relaxations of the shaken end members, with the choice of their supercell (60 atoms): 20 s on 4 vCPUs (Intel Xeon).", "icet and the learned potential PET-MAD, search for a special quasirandom structure, and its relaxation to start DFT from (60 atoms): 20 s on 4 vCPUs (Intel Xeon).", "Together these used 1.9 vCPU-hours.", "Of these, the runs added for a random alloy's supercell (methods run: r²SCAN, a learned potential) used 1.8 vCPU-hours.", "A calculation may also rest on runs that weren't added for it.", "Its runs, timed or not, include those on its pure end members."]}}